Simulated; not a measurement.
{"formula": "LaCo2Cu", "space_group": "R-3m", "property": "orbital make-up of the electronic states", "method": {"name": "r²SCAN, with Löwdin's projections of the states", "program": "our DFT code", "known_error": "In our tests on 61 crystals, our DFT code and VASP agreed within 0.05 eV on a centre and 1 point on a share nine times in ten, but another choice of orbitals often changes a share by 10 to 60% of itself, and typically moves a centre by 0.1 eV, or by 0.3 for an early metal's d and 0.7 for a metal's p."}, "notes": ["Our DFT code projects the states on free atoms' orbitals, made orthogonal by Löwdin's method, and our own script averages over energy, so counts and shares are approximate.", "A shell's centre is the mean energy of the middle 80% of its filled states, over all its element's atoms, and its marks are the means around their 10% and 90% points. Its count includes its share of the bonds, so a formally empty shell has one too.", "Energies are from the Fermi level, and states are counted down to −12 eV, or −17 for La 5d. A shell may have gaps between its marks, so its centre is a mean and needn't be a level. Weight in a distant band can pull a mark far out, and the centre too.", "Densities of states are of both spins, and are converged to about 5%, except beside narrow peaks and in dips. Those at the Fermi level are averaged over about 0.1 eV, so beside a steep edge they take in its tail.", "The rest of the states lies in shells that aren't named, such as most elements' outer s, or in no orbital, as between the atoms. Most metals' empty p shells aren't projected on, so their neighbours' counts and shares take in part of that weight.", "The d shell of La is wide enough to take in part of the neighbours' states, so its weight in the filled states and at the Fermi level can be too high.", "The f shell of La is empty in the free atom, so its count is mixed in from other states, and its weight in the filled states and at the Fermi level depends much on the projection.", "The remaining notes are on the crystal's structure and ground state.", "r²SCAN puts the magnetic metals Cr, Fe and Co too low in energy beside many of their compounds, so one that has been made can seem unstable, most of all where that element is among its competing phases.", "r²SCAN can give a metal moments that are too large, or that the real one lacks, and can choose the wrong order."], "values": {"filled_shells": {"La 5d": {"electrons_per_atom": 2.3, "centre_eV": -2.34, "lower_mark_eV": -4.8, "upper_mark_eV": -0.4}, "La 4f": {"electrons_per_atom": 0.2, "centre_eV": -1.82, "lower_mark_eV": -3.8, "upper_mark_eV": -0.5}, "Co 3d": {"electrons_per_atom": 7.8, "centre_eV": -2.35, "lower_mark_eV": -4.1, "upper_mark_eV": -0.9}, "Cu 3d": {"electrons_per_atom": 9.7, "centre_eV": -3.23, "lower_mark_eV": -4.3, "upper_mark_eV": -1.8}}, "states_at_the_fermi_level_per_eV_per_atom": 0.75, "mean_states_per_eV_per_atom_in_ranges_from_the_fermi_level": {"−1.5 to 0 eV": 1.09, "−0.3 to 0 eV": 0.68, "0 to 0.3 eV": 0.63, "0 to 1.5 eV": 0.98}, "shares_at_the_fermi_level_percent": {"Co 3d": 42, "La 5d": 29, "Cu 3d": 6, "La 4f": 2, "the rest": 21}, "states_at_the_fermi_level_per_eV_per_atom_of_its_element": {"La 5d": 0.86, "La 4f": 0.054, "Co 3d": 0.64, "Cu 3d": 0.18}}, "structure": {"cell": {"a": 4.144, "c": 14.759}, "sites": [["La", "3a", 0, 0, 0], ["Co", "6c", 0, 0, 0.1808], ["Cu", "3b", 0, 0, 0.5]], "relaxed_in": "r²SCAN", "starting_structure": "a calculated one from the Alexandria database"}, "ground_state": {"method": "r²SCAN", "program": "our DFT code", "energy_above_hull_meV_per_atom": 121, "magnetic_order": "antiferromagnetic"}, "notes_on_the_results": {"notes": ["Within 1.5 eV of the Fermi level the density of states, per eV and atom and averaged over about 0.1 eV, is highest (2.38) at −1.40 eV. Within 1.5 eV of the Fermi level it is lowest (0.58) at +0.25 eV."]}, "run_times": {"this_property": ["Our DFT code, r²SCAN single point with density of states (8 atoms, 10×10×10 k-mesh, 18×18×18 k-mesh for the density of states, spin-polarised): 2.2 min on 16 vCPUs (Intel Xeon)."]}}